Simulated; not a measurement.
{"formula": "MgIrO4", "space_group": "P2_1/c", "property": "Bader charges", "method": {"name": "r²SCAN, with Bader's analysis of the density", "program": "our DFT code", "known_error": "In our tests on over 100 crystals, our DFT code's and VASP's mean charges of an element differed by 0.01 e in the median, and by about 0.3 e at most, in perchlorates, where our DFT code's match a calculation with all the electrons."}, "notes": ["Sites are numbered by element in the order of the structure's list, and are given only where an element's atoms differ by 0.05 e or more.", "A Bader charge is not an oxidation state: in a salt it's usually smaller, and in an alloy it also counts how the atoms share the space.", "Our own script averages the atoms' charges, and gives any maximum of the density on a bond between two like atoms of a non-metal or metalloid to those atoms.", "Electrons between the atoms, as in an electride, count as an atom's unless the density has a maximum there.", "The values leave out spin–orbit coupling.", "The remaining notes are on the crystal's structure and ground state.", "Without a U, r²SCAN can turn an insulating oxide or halide with moments into a metal.", "The magnetic orders were compared without spin–orbit coupling, which is strong on Ir, and can change which is lowest.", "r²SCAN can give a metal moments that are too large, or that the real one lacks, and can choose the wrong order."], "structure": {"cell": {"a": 5.598, "b": 4.62, "c": 5.443, "beta": 112.76}, "sites": [["Mg", "2a", 0, 0, 0], ["Ir", "2d", 0.5, 0, 0.5], ["O", "4e", 0.1793, 0.1867, 0.3731], ["O", "4e", 0.3561, 0.7096, 0.664]], "relaxed_in": "r²SCAN", "starting_structure": "a calculated one from the Open Quantum Materials Database"}, "values": {"mean_charges_e": {"Mg": 1.77, "Ir": 2.3, "O": -1.02}, "charges_of_unlike_sites_e": {"O1": -1.05, "O2": -0.98}, "mean_basin_volumes_Å3": {"Mg": 4.6, "Ir": 10.6, "O": 12.4}}, "ground_state": {"method": "r²SCAN", "program": "our DFT code", "energy_above_hull_meV_per_atom": 53, "magnetic_order": "antiferromagnetic"}, "notes_on_the_results": {"notes": ["The remaining notes are on the crystal's structure and ground state.", "Spin–orbit coupling takes the ground state's density of states at the Fermi level from 0.10 to 0.13 per eV per atom."]}, "run_times": {"this_property": ["Our DFT code, r²SCAN single point with Bader charges (24 atoms, 360 k-points, spin-polarised): 61 s on 16 vCPUs (AMD EPYC)."]}}